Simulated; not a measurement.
{"material": "amorphous SiO₂/largely crystalline HfO₂ with an oxide layer of 50% Al and 50% Bi", "family": "dipole layers between amorphous silica and largely crystalline hafnia", "design": {"dopant": "Bi", "codopant": "Al", "share": 50}, "added_cations_1e14_per_cm2": {"Al": 3.63, "Bi": 3.63}, "method": "Learned potentials made this structure. NEP89 quenched the two films, and PET-MAD relaxed them, and then, with every mass set to 25 u, melted the middle of the stack at 5000 K, held it at 3200 K for 4.5 ps, cooled it to 1400 K in 9 ps and then to 100 K, and relaxed it. r²SCAN at 500 eV (PAW, Γ point, dipole correction) then relaxed it for up to 12 steps, towards 0.12 eV/Å. Atoms tagged 0 stayed where the potentials put them, and those tagged 2 moved as one body. The undoped stacks' and crystalline oxides' values were calculated beforehand in the DFT code, with the same PAW files. A threshold shift is the vacuum step of a blank, which is the same stack with a layer of HfO₂, less this stack's.", "check_against_measurements": "This method missed its check: for six elements, differences between mean shifts were 0.32 V off, where 0.25 was allowed and predicting no change gives 0.44. That supports a large change's direction, and not its size. The other quantities are unchecked. Measured with Al alone, in other stacks: +40 mV for each 10¹⁴/cm² (Suarez-Segovia et al., IEEE Electron Device Letters), and +0.12 V for 0.56 nm of its oxide (Zheng et al., IEEE Transactions on Electron Devices, 2022). No measured shift was compared for Bi.", "limits": "There is no silicon channel, gate metal or fixed charge, and the layer was put at the interface by hand. The potentials have no explicit long-range electrostatics. PET-MAD's energies favour large dipoles more than r²SCAN's do, so it probably exaggerates differences between layers. The slab's free faces can set its gap. The melt's height is fixed by an assumed volume for each oxide, which the added thickness mostly repeats.", "note": "This is one small glass. Its step scatters from glass to glass by 0.6 to 1.2 V, depending on the layer, so only the mean of many is a prediction. A state's shares are as the DFT code divides it among the atoms, and another division would give other shares.", "zero_of_the_shifts": "The blank only adds HfO₂ to HfO₂, which should shift nothing, yet its vacuum step lies 0.26 ± 0.05 V from that of the stack with no layer, for an unknown cause. So the zero of these shifts is unsure by about that much, and those from the blank were mostly more negative than the measured ones.", "threshold_shift_of_all_cells_V": {"mean": -0.333, "standard_error": 0.073, "cells": 126, "mean_from_the_stack_with_no_layer": -0.07}, "r2SCAN": {"vacuum_step_hafnia_less_silica_eV": -1.484, "slab_gap_eV": 3.5, "highest_filled_state_shares": {"O": 0.93, "Si": 0.0, "Hf": 0.04, "Al": 0.0, "Bi": 0.02}, "lowest_empty_state_shares": {"O": 0.42, "Si": 0.01, "Hf": 0.06, "Al": 0.01, "Bi": 0.51}, "threshold_shift_V": 0.936, "largest_force_left_eV_per_angstrom": 0.091, "dopants": {"Al": {"effective_coordination_number": 4.11, "oxygen_bond_angstrom": 1.777, "share_of_its_oxygens_on_Si": 0.53, "share_of_its_oxygens_on_Hf": 0.33}, "Bi": {"effective_coordination_number": 4.24, "oxygen_bond_angstrom": 2.253, "share_of_its_oxygens_on_Si": 0.33, "share_of_its_oxygens_on_Hf": 0.72}}, "Si_O_Si_bridges": 41, "oxygens_on_one_Si": 14, "O_O_bonds": 0}, "structure_from_the_learned_potentials": {"cell_angstrom": [10.5, 10.5, 29.0], "elements": "O O Si Si O O O O O Si O O O Si Si Si O O Si O Si O O Si O Si O Si O O O O O O O Si Si O Si O Si Si Si O O O Si Si O Si O O O O Si O O Si O O O O O O Si O O O O O Si O Hf O O O O Hf Hf Hf O O O O O Hf O Hf O Hf O O O O Hf Hf O O Hf O O O Hf Hf Hf O O O O Hf O O Hf O O Hf Hf O O O O O O O O Hf O Hf O O O O Hf O O O Hf Hf O Hf O O Hf O Al O O Al Bi O O O O Bi O O Al O Bi O O O Al Bi", "tags": "01011100010100111110101100111011011000000010000101000001101110110101001122121222111121212111222212121112122211222112112212211112111212212221121211111111111111111111", "positions_angstrom": [[4.548, 9.423, 6.252], [9.476, 3.336, 9.462], [1.286, 8.733, 8.861], [10.043, 4.246, 10.633], [9.838, 5.24, 15.054], [2.934, 1.577, 10.431], [8.358, 1.677, 8.423], [8.595, 7.397, 7.716], [8.01, 4.345, 7.528], [4.899, 6.837, 10.082], [7.079, 8.586, 5.763], [0.553, 1.141, 11.089], [4.397, 6.359, 8.639], [4.321, 5.8, 7.143], [5.838, 8.936, 11.775], [4.35, 2.12, 9.753], [8.795, 8.046, 10.356], [7.382, 9.255, 12.1], [8.795, 8.462, 11.947], [0.946, 1.65, 8.405], [9.409, 7.081, 9.204], [2.76, 8.645, 8.174], [5.809, 1.361, 9.631], [10.476, 5.395, 16.508], [8.089, 6.135, 5.536], [7.242, 4.876, 6.183], [5.014, 10.308, 11.968], [1.368, 2.046, 10.002], [6.902, 3.277, 16.357], [6.336, 0.711, 5.281], [5.611, 8.297, 10.266], [3.601, 6.861, 11.083], [6.229, 2.314, 7.32], [5.338, 7.768, 12.83], [1.402, 9.148, 15.425], [0.662, 1.818, 6.794], [0.393, 9.435, 6.187], [3.767, 2.085, 8.254], [6.037, 2.273, 5.722], [2.039, 2.406, 6.218], [8.977, 3.139, 7.992], [6.831, 1.205, 8.32], [0.892, 10.139, 11.612], [0.237, 0.528, 5.888], [6.647, 10.227, 7.7], [4.456, 2.57, 5.582], [3.451, 2.866, 6.837], [6.847, 1.999, 15.276], [1.895, 8.942, 5.745], [4.035, 6.76, 12.66], [9.952, 2.892, 6.709], [6.951, 3.549, 5.211], [3.434, 4.455, 7.119], [9.718, 8.455, 5.593], [8.378, 7.651, 6.128], [1.112, 3.623, 10.467], [9.434, 3.979, 12.092], [3.227, 8.516, 6.6], [8.135, 2.318, 14.305], [2.916, 7.296, 13.666], [2.02, 10.036, 12.79], [3.613, 6.975, 6.272], [4.564, 5.18, 12.798], [5.937, 5.702, 10.64], [6.135, 9.835, 6.202], [9.509, 5.668, 10.009], [0.512, 7.299, 9.038], [10.03, 9.49, 12.163], [0.296, 9.447, 7.8], [5.799, 5.492, 6.577], [5.452, 4.437, 11.555], [1.462, 9.383, 10.3], [1.463, 0.123, 22.26], [5.298, 8.877, 21.78], [3.979, 5.002, 17.711], [0.094, 0.126, 23.732], [3.916, 0.075, 20.026], [9.3, 1.872, 23.36], [1.462, 7.123, 22.258], [9.3, 8.871, 23.362], [3.761, 1.859, 18.142], [9.203, 3.614, 19.768], [3.957, 3.682, 19.894], [9.228, 0.149, 19.495], [5.343, 7.126, 23.738], [7.81, 7.117, 18.19], [8.154, 0.122, 23.788], [5.094, 5.357, 19.556], [2.574, 1.873, 21.976], [10.475, 5.436, 19.696], [0.988, 4.087, 16.698], [6.461, 3.657, 20.037], [0.095, 7.125, 23.733], [8.154, 3.623, 23.787], [4.047, 8.871, 23.363], [6.711, 7.123, 22.264], [4.991, 7.486, 16.07], [0.047, 5.378, 21.775], [2.57, 0.199, 18.574], [7.822, 1.873, 21.976], [9.225, 8.615, 17.807], [6.404, 0.045, 20.198], [7.699, 3.535, 18.335], [1.462, 3.623, 22.259], [5.261, 8.952, 19.636], [8.154, 7.122, 23.789], [5.343, 0.124, 23.737], [7.823, 5.374, 21.975], [6.678, 8.975, 17.925], [5.195, 1.813, 19.683], [7.825, 8.872, 21.976], [5.343, 3.624, 23.739], [4.046, 5.372, 23.365], [9.148, 7.031, 19.719], [1.234, 3.472, 20.058], [4.047, 1.871, 23.365], [8.172, 0.089, 17.746], [6.812, 1.696, 18.437], [0.048, 8.877, 21.776], [5.296, 5.377, 21.781], [4.052, 7.18, 19.38], [0.094, 3.624, 23.731], [2.902, 3.624, 23.787], [4.09, 9.502, 17.739], [1.215, 1.753, 17.997], [10.335, 1.9, 19.634], [6.628, 5.367, 18.088], [6.712, 0.122, 22.265], [1.269, 9.101, 18.136], [9.329, 5.274, 17.77], [6.506, 7.204, 19.976], [2.902, 0.122, 23.787], [5.281, 9.362, 16.178], [0.047, 1.878, 21.774], [2.576, 8.873, 21.972], [1.202, 0.185, 20.143], [9.299, 5.372, 23.361], [6.711, 3.623, 22.264], [5.296, 1.878, 21.781], [2.533, 3.613, 18.4], [1.082, 7.228, 20.225], [2.901, 7.122, 23.786], [10.409, 8.789, 19.673], [2.575, 5.373, 21.974], [8.005, 3.66, 13.068], [6.887, 0.464, 16.009], [8.91, 7.37, 13.122], [8.599, 6.31, 14.447], [0.005, 1.97, 16.001], [0.503, 6.937, 16.65], [9.771, 10.463, 16.435], [7.704, 6.8, 15.997], [5.439, 2.02, 14.505], [2.873, 6.958, 17.55], [3.986, 9.906, 14.684], [6.589, 3.463, 12.071], [2.473, 8.935, 14.138], [7.417, 5.104, 13.968], [4.001, 1.062, 13.227], [4.525, 3.514, 10.562], [1.663, 5.479, 18.641], [9.152, 2.134, 17.629], [0.233, 8.818, 16.639], [6.0, 5.386, 15.646]]}, "structure_after_r2SCAN": {"cell_angstrom": [10.5, 10.5, 29.0], "elements": "O O Si Si O O O O O Si O O O Si Si Si O O Si O Si O O Si O Si O Si O O O O O O O Si Si O Si O Si Si Si O O O Si Si O Si O O O O Si O O Si O O O O O O Si O O O O O Si O Hf O O O O Hf Hf Hf O O O O O Hf O Hf O Hf O O O O Hf Hf O O Hf O O O Hf Hf Hf O O O O Hf O O Hf O O Hf Hf O O O O O O O O Hf O Hf O O O O Hf O O O Hf Hf O Hf O O Hf O Al O O Al Bi O O O O Bi O O Al O Bi O O O Al Bi", "tags": "01011100010100111110101100111011011000000010000101000001101110110101001122121222111121212111222212121112122211222112112212211112111212212221121211111111111111111111", "positions_angstrom": [[4.548, 9.423, 6.252], [9.534, 3.352, 9.431], [1.286, 8.733, 8.861], [10.109, 4.303, 10.558], [9.818, 5.179, 14.708], [2.952, 1.636, 10.432], [8.358, 1.677, 8.423], [8.595, 7.397, 7.716], [8.01, 4.345, 7.528], [4.936, 6.873, 10.034], [7.079, 8.586, 5.763], [0.553, 1.246, 11.058], [4.397, 6.359, 8.639], [4.321, 5.8, 7.143], [5.823, 9.008, 11.661], [4.374, 2.16, 9.733], [8.803, 8.136, 10.271], [7.357, 9.344, 12.01], [8.774, 8.565, 11.845], [0.946, 1.65, 8.405], [9.408, 7.108, 9.176], [2.76, 8.645, 8.174], [5.821, 1.388, 9.629], [10.496, 5.343, 16.137], [8.089, 6.135, 5.536], [7.242, 4.876, 6.183], [4.962, 10.355, 11.807], [1.394, 2.112, 9.962], [6.917, 3.237, 16.044], [6.336, 0.711, 5.281], [5.627, 8.339, 10.17], [3.634, 6.885, 11.022], [6.229, 2.314, 7.32], [5.344, 7.842, 12.738], [1.436, 9.252, 15.22], [0.662, 1.818, 6.794], [0.393, 9.435, 6.187], [3.767, 2.085, 8.254], [6.037, 2.273, 5.722], [2.039, 2.406, 6.218], [8.977, 3.139, 7.992], [6.831, 1.205, 8.32], [0.849, 10.229, 11.542], [0.237, 0.528, 5.888], [6.647, 10.227, 7.7], [4.456, 2.57, 5.582], [3.451, 2.866, 6.837], [6.86, 1.969, 14.976], [1.895, 8.942, 5.745], [4.068, 6.793, 12.586], [9.952, 2.892, 6.709], [6.951, 3.549, 5.211], [3.434, 4.455, 7.119], [9.718, 8.455, 5.593], [8.378, 7.651, 6.128], [1.184, 3.707, 10.38], [9.537, 4.003, 12.016], [3.227, 8.516, 6.6], [8.201, 2.266, 14.062], [2.913, 7.315, 13.558], [2.003, 10.108, 12.678], [3.613, 6.975, 6.272], [4.643, 5.225, 12.733], [5.998, 5.762, 10.588], [6.135, 9.835, 6.202], [9.486, 5.702, 9.987], [0.512, 7.299, 9.038], [9.975, 9.624, 12.101], [0.296, 9.447, 7.8], [5.799, 5.492, 6.577], [5.52, 4.474, 11.466], [1.428, 9.441, 10.267], [1.465, 0.085, 21.85], [5.3, 8.839, 21.371], [3.99, 4.956, 17.296], [0.096, 0.089, 23.323], [3.92, 0.042, 19.618], [9.302, 1.835, 22.95], [1.464, 7.085, 21.849], [9.302, 8.833, 22.953], [3.77, 1.808, 17.719], [9.223, 3.565, 19.402], [3.954, 3.632, 19.476], [9.245, 0.11, 19.129], [5.345, 7.088, 23.329], [7.812, 7.07, 17.83], [8.156, 0.085, 23.378], [5.081, 5.304, 19.163], [2.577, 1.835, 21.566], [10.492, 5.384, 19.295], [1.016, 4.042, 16.305], [6.459, 3.627, 19.658], [0.097, 7.088, 23.323], [8.156, 3.586, 23.377], [4.049, 8.834, 22.954], [6.713, 7.085, 21.855], [4.977, 7.394, 15.73], [0.049, 5.341, 21.366], [2.577, 0.142, 18.157], [7.825, 1.835, 21.566], [9.216, 8.575, 17.467], [6.425, -0.017, 19.777], [7.72, 3.499, 17.986], [1.464, 3.585, 21.849], [5.255, 8.911, 19.245], [8.156, 7.084, 23.38], [5.345, 0.087, 23.327], [7.825, 5.336, 21.566], [6.681, 8.918, 17.546], [5.178, 1.78, 19.278], [7.827, 8.834, 21.567], [5.345, 3.587, 23.329], [4.049, 5.335, 22.955], [9.163, 6.962, 19.346], [1.257, 3.414, 19.629], [4.05, 1.834, 22.956], [8.135, 0.048, 17.429], [6.821, 1.667, 18.085], [0.05, 8.84, 21.366], [5.299, 5.34, 21.372], [4.059, 7.131, 18.984], [0.096, 3.586, 23.321], [2.904, 3.586, 23.377], [4.105, 9.432, 17.358], [1.22, 1.681, 17.556], [10.359, 1.851, 19.226], [6.635, 5.319, 17.724], [6.714, 0.084, 21.855], [1.258, 9.04, 17.79], [9.359, 5.214, 17.398], [6.512, 7.169, 19.592], [2.904, 0.085, 23.378], [5.34, 9.258, 15.832], [0.049, 1.84, 21.364], [2.578, 8.836, 21.563], [1.229, 0.168, 19.74], [9.301, 5.335, 22.951], [6.713, 3.586, 21.855], [5.298, 1.84, 21.371], [2.533, 3.564, 17.956], [1.102, 7.185, 19.816], [2.904, 7.085, 23.376], [10.403, 8.731, 19.297], [2.577, 5.336, 21.564], [8.071, 3.649, 12.881], [6.861, 0.44, 15.68], [8.916, 7.433, 12.962], [8.58, 6.292, 14.193], [-0.033, 1.854, 15.598], [0.483, 6.908, 16.248], [9.695, 10.4, 16.057], [7.679, 6.784, 15.704], [5.475, 2.083, 14.181], [2.868, 6.928, 17.166], [4.009, 9.936, 14.455], [6.67, 3.463, 11.864], [2.51, 8.981, 13.957], [7.407, 5.095, 13.704], [3.943, 1.128, 13.037], [4.536, 3.579, 10.502], [1.683, 5.436, 18.244], [9.166, 2.079, 17.267], [0.195, 8.78, 16.305], [5.953, 5.32, 15.352]]}, "run_times": ["melt and quench of 2 cells with the learned potential PET-MAD, 64 runs (164 atoms): 3,528 to 5,524 s each on 4 vCPUs (AMD EPYC).", "r²SCAN relaxation, 128 runs (164 atoms): 132 to 892 s each on 16 vCPUs (AMD EPYC, Intel Xeon).", "HSE06 single point, 4 runs (164 atoms): 434 to 742 s each on 16 vCPUs (AMD EPYC, Intel Xeon)."]}